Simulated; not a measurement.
{"formula": "C12H8N4O", "space_group": "Fdd2", "property": "band gap under pressure", "method": {"name": "r²SCAN+rVV10, from cells of slightly less and more volume with the shape and atoms relaxed, at 0 K", "program": "dft", "known_error": "In our tests of r²SCAN on nine mostly stiff crystals without moments, the gap's dE/d ln V was on average 1.0 eV from the measured one and its dE/dP 7 meV per GPa, though a soft crystal's error per GPa can be many times that."}, "notes": ["Its molecules, chains or layers are only weakly bound to one another, so the modulus, and any slope per GPa, is rough.", "The remaining notes are on the crystal's structure and ground state.", "In a crystal of molecules, the gap in r²SCAN+rVV10 was typically 35 to 45% narrower than by G₀W₀ in our tests."], "structure": {"cell": {"a": 12.742, "b": 21.523, "c": 7.574}, "sites": [["C", "16b", 0.017, 0.1723, 0.007], ["C", "16b", 0.0322, 0.1308, 0.869], ["C", "16b", 0.0441, 0.4795, 0.8367], ["C", "16b", 0.0672, 0.2297, 1], ["C", "16b", 0.0968, 0.1481, 0.7299], ["C", "16b", 0.1072, 0.4567, 0.9848], ["H", "16b", -0.0051, 0.0857, 0.8682], ["H", "16b", 0.0323, 0.3393, 0.6187], ["H", "16b", 0.0575, 0.2632, 0.106], ["H", "16b", 0.1111, 0.1163, 0.6216], ["O", "8a", 0, 0, 0.0712], ["N", "16b", 0.0697, 0.4675, 0.6731], ["N", "16b", 0.1213, 0.4973, 0.1169]], "relaxed_in": "r²SCAN+rVV10", "starting_structure": "a measured one from the Crystallography Open Database"}, "values": {"gap_slope_with_pressure_meV_per_GPa": -105, "gap_slope_with_log_volume_eV": 1.29, "least_direct_gap_slope_with_log_volume_eV": 1.16, "hydrostatic_bulk_modulus_GPa": 12.3}, "ground_state": {"method": "r²SCAN+rVV10", "program": "dft", "energy_above_hull_meV_per_atom": 351, "band_gap_eV": 3.59, "magnetic_order": "none"}, "notes_on_the_results": {"notes": ["With 2% less and more volume (steps of 0.02 in ln V), and the shape and atoms relaxed, the pressure changes by +0.27 and −0.23 GPa, which is a bulk modulus of 12.3 GPa. Each 1% of volume changes a by 0.47%, b by 0.22% and c by 0.31%.", "The r²SCAN+rVV10 gap changes by −27 meV when squeezed and by +25 meV when stretched, so dE/d ln V is 1.29 eV and dE/dP is −104.6 meV per GPa.", "The least direct gap changes by −24 meV when squeezed and by +22 meV when stretched, so its dE/d ln V is 1.16 eV and its dE/dP is −94.5 meV per GPa.", "The remaining notes are on the crystal's structure and ground state.", "Its volume ends 7% smaller than in the measured structure from which it began. The calculation leaves out thermal and zero-point expansion."]}, "run_times": {"this_property": ["r²SCAN+rVV10 relaxation in a fixed cell, 8 runs (50 atoms, 75 k-points): from 24 s (1 step) to 2.1 min (10 steps) on 16 vCPUs (Intel Xeon), summing to 9.1 min.", "r²SCAN+rVV10 single point with band energies, 3 runs (50 atoms, 3×3×3 k-mesh, bands at 24 k-points): 23 to 32 s each on 16 vCPUs (Intel Xeon), summing to 79 s.", "Together these used 2.8 vCPU-hours."]}}